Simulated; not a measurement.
{"step": "SiHOC(CH3)(CHC(CH3)(O))* → SiOC(CH3)(CHC(CH3)(O))* + H*", "face": "Cu(111)", "about": "Part of a network of reactions for the thermal atomic layer deposition of Cu on itself. The slab was cut from the crystal at rev-vdW-DF2's lattice (a = 3.608 Å), and is 6.2 Å thick, with its lowest 50% of atoms held. In rev-vdW-DF2's tests of this slab with Cl, CO and an adatom, a finer k-mesh than the energies' moved an energy of adsorption by up to 0.02 eV (1.4%), a wider cell (where the site was the same) by 0.03 eV (2.2%), and more held layers by 0.04 eV (3.0%), where the percentages are of those energies' mean size.", "method": "Plane-wave PAW DFT in our DFT code. rev-vdW-DF2 made the structures and vibrations, from starts that learned potentials proposed, and r²SCAN+rVV10, optB88-vdW and RPBE are single points on those structures. optB88-vdW is close kin to rev-vdW-DF2, so their agreement shows little, and RPBE has no dispersion, so it binds large fragments too weakly. A star marks what is adsorbed. Each fragment is alone in its cell on a clean face, where a film that grows is crowded and rough. Energies are electronic, with no zero-point energy unless they say so. The slab is Cu64, with its lowest 32 atoms held, in a cell of 0.90 nm² by 25 Å, with a dipole correction. Its k-mesh is 2×2 shifted for structures and 4×4 shifted for energies, which are extrapolated from a Gaussian smearing of 0.2 eV. Each energy had a search for lower electronic states. rev-vdW-DF2's also tested for a magnet, and the other methods have spin only where it found one. Wavenumbers are with the slab held still, so by the reduced mass the stretch of a bond to one of its atoms is too low, by up to about half where that atom is much the lighter. Reactants and products are each at their lowest found, and apart, from runs that aren't among those timed here. Atoms count as bonded within 1.22 times the sum of their covalent radii plus 0.1 Å, and hollows of different stacking aren't told apart.", "search": "The learned potential PET-MAD began 18 scans and 40 guesses with the bonds half made, and refined the lowest, which it also tried at 24 other places. Another learned potential climbed from 32 copies of the lowest tops. DFT tried 4 of the lowest paths, and a lower one may exist. Moves between sites and conformers are taken to be faster than the step. One calculator jumped between all these structures, which is the likely cause of any warning on its trajectory's energy.", "known_errors": ["Against 15 barriers of small molecules on Ru, Rh, Ir and NiAl, derived from measurements (three are those of functionals that match molecular beams, one of them RPBE), the mean absolute error was 0.41 eV (46% of the mean size) in rev-vdW-DF2, 0.50 (55%) in r²SCAN+rVV10, 0.35 (39%) in optB88-vdW and 0.16 (18%) in RPBE. On average rev-vdW-DF2 put the 7 from the gas 0.56 eV (77%) too low, the 5 splittings on the surface 0.29 eV (31%) too low and the 3 recombinations 0.28 eV (22%) too high. In rev-vdW-DF2, 29 differences between them of over 0.2 eV (0.87 on average) were 58% off, and 86% had the right sign. So rev-vdW-DF2 missed our pass mark (0.2 eV and 25%, with differences under 50% off and 85% right in sign). RPBE met it. Trends between faces are barely tested. No measured case had a halogen, a precursor or a large ligand, or was on Mo or a silicide.", "A random 162 steps were searched again on PET-MAD alone, about three times as hard and from another seed. In rev-vdW-DF2 its top was over 0.1 eV lower (about 14% of a typical barrier) in 24, and that much higher in 11. Only 10 of the lower ones were converged saddles that lead to the products, and those were at most 0.5 eV lower.", "As a test of the program alone, VASP made r²SCAN+rVV10 single points on the same structures for 1099 steps of smaller fragments without spin. Its barriers differed from our DFT code's by a mean 0.004 eV (0.6% of their mean size), and by at most 0.03."], "outcome": "The top is a saddle that was converged on DFT's forces, with a negative curvature along its mode. DFT relaxations from its two sides gave the structures before and after it. Those could stop at 0.05 eV/Å, so either may be a shelf and no true minimum.", "top_above_the_reactants_eV": {"rev-vdW-DF2": 0.59, "r²SCAN+rVV10": 0.55, "optB88-vdW": 0.67, "RPBE": 0.57, "range": "0.12 eV, 20% of their mean size (0.12 eV without RPBE)"}, "reaction_energy_eV": {"rev-vdW-DF2": 0.19, "r²SCAN+rVV10": 0.15, "optB88-vdW": 0.25, "RPBE": -0.01, "range": "0.26 eV, 173% of their mean size (0.10 eV without RPBE)", "signs": "too near zero to tell"}, "rates": {"about": "By transition-state theory, at kT/h over the highest in free energy of the top and the two sides, with no tunnelling, diffusion or count of equivalent paths. Where two fragments meet, a constant is per site, and is to be multiplied by both coverages. The adsorbate's atoms vibrate harmonically on a rigid slab, with imaginary modes and those under 50 cm⁻¹ raised to that, which understates the entropy of what is loosely bound.", "°C": [200, 300, 400], "forward": {"rev-vdW-DF2_zero_point_change_to_the_top_eV": -0.1, "rev-vdW-DF2_prefactor_over_the_top_at_300_°C_per_s": "9.9e+12", "log10_rate_constant_per_s": {"rev-vdW-DF2": [7.7, 8.7, 9.4], "r²SCAN+rVV10": [8.0, 9.0, 9.6], "optB88-vdW": [6.8, 8.0, 8.8], "RPBE": [7.9, 8.8, 9.5], "range": [1.2, 1.0, 0.8], "range_without_RPBE": [1.2, 1.0, 0.8]}}, "backward": {"rev-vdW-DF2_zero_point_change_to_the_top_eV": -0.06, "rev-vdW-DF2_prefactor_over_the_top_at_300_°C_per_s": "7.2e+12", "log10_rate_constant_per_s": {"rev-vdW-DF2": [9.2, 9.9, 10.4], "r²SCAN+rVV10": [9.1, 9.9, 10.4], "optB88-vdW": [9.0, 9.7, 10.3], "RPBE": [7.2, 8.3, 9.0], "range": [2.0, 1.6, 1.4], "range_without_RPBE": [0.2, 0.2, 0.1]}}}, "in_rev-vdW-DF2": {"apart": {"SiHOC(CH3)(CHC(CH3)(O))*": "O to 1 Cu; Si to 3 Cu", "SiOC(CH3)(CHC(CH3)(O))*": "Si to 3 Cu", "H*": "H to 3 Cu"}, "along_the_path": {"before": {"eV_against_the_top_on_the_structures_mesh": -0.16, "parting_Si15–H16_Å": 1.63, "bonded": "O to 1 Cu; Si to 3 Cu; H to 1 Cu"}, "top": {"eV_against_the_top_on_the_structures_mesh": 0.0, "parting_Si15–H16_Å": 2.02, "bonded": "O to 1 Cu; Si to 3 Cu; H to 1 Cu"}, "after": {"eV_against_the_top_on_the_structures_mesh": -0.21, "parting_Si15–H16_Å": 3.01, "bonded": "O to 1 Cu; Si to 3 Cu; H to 3 Cu"}}, "at_the_top": {"bonds_to_the_slab_Å": {"O6–Cu(s)": [2.11], "Si15–Cu(s)": [2.27, 2.28, 2.32], "H16–Cu(s)": [1.62]}, "own_bonds_Å": {"C1–C5": 1.5, "C5–O6": 1.26, "C5–C7": 1.45, "C7–C9": 1.37, "C9–C10": 1.49, "C9–O14": 1.36, "O14–Si15": 1.7}, "bader_charge_e": -0.07, "bader_charges_e": {"C1": -0.0, "C5": 0.86, "O6": -1.12, "C7": -0.05, "C9": 0.54, "C10": 0.02, "O14": -1.35, "Si15": 1.05}, "work_function_eV": {"clean": 5.02, "with_it": 3.84}, "d_band_centre_of_the_bonded_atoms_when_clean_eV": -2.44, "largest_move_of_a_slab_atom_Å": 0.16, "wavenumbers_cm-1": "598i 31 50 61 72 80 119 133 168 182 215 217 240 259 316 336 412 501 519 538 587 692 789 834 906 990 994 1002 1007 1149 1275 1312 1335 1347 1355 1401 1410 1424 1436 1512 1562 2904 2926 2991 3011 3030 3055 3104", "structure_Å": "C1 0.00 0.00 3.91; H2 0.74 -0.80 4.01; H3 -0.36 0.31 4.89; H4 0.50 0.86 3.43; C5 -1.10 -0.49 3.00; O6 -0.82 -1.46 2.25; C7 -2.42 0.09 2.94; H8 -3.15 -0.55 2.43; C9 -2.89 1.30 3.38; C10 -2.14 2.44 3.98; H11 -1.12 2.21 4.28; H12 -2.70 2.83 4.85; H13 -2.11 3.25 3.23; O14 -4.20 1.62 3.17; Si15 -4.93 1.92 1.66; H16 -5.70 0.10 1.24; Cu(s) -1.04 -1.63 0.16; Cu(s) -4.81 0.45 -0.07; Cu(s) -6.21 2.89 0.06; Cu(s) -3.56 2.80 0.00"}}, "run_times": ["a search for a fragment's poses with the learned potential PET-MAD (80 atoms): 822 s on 16 vCPUs (Intel Xeon).", "a search for a step's saddles with the learned potential PET-MAD (80 atoms): 655 s on 16 vCPUs (AMD EPYC).", "rev-vdW-DF2 search for a saddle and its ends in our DFT code, with the learned potential PET-MAD choosing the steps, 2 runs (80 atoms): 450 to 1,471 s each on 16 vCPUs (AMD EPYC, Intel Xeon).", "rev-vdW-DF2 relaxation of a slab in our DFT code (64 atoms): 33 s on 16 vCPUs (AMD EPYC).", "rev-vdW-DF2 single point on a slab in our DFT code, with a search for lower electronic states, 3 runs (64 to 80 atoms): 22 to 708 s each on 16 vCPUs (AMD EPYC, Intel Xeon).", "r²SCAN+rVV10 single point on a slab in our DFT code, with a search for lower electronic states, 2 runs (64 to 80 atoms): 210 to 419 s each on 16 vCPUs (AMD EPYC, Intel Xeon).", "optB88-vdW single point on a slab in our DFT code, with a search for lower electronic states, 2 runs (64 to 80 atoms): 73 to 75 s each on 16 vCPUs (AMD EPYC, Intel Xeon).", "RPBE single point on a slab in our DFT code, with a search for lower electronic states, 2 runs (64 to 80 atoms): 50 to 114 s each on 16 vCPUs (AMD EPYC, Intel Xeon).", "searches for saddles and their ends with a learned potential, and not DFT (80 atoms): 28 s on one shared H100.", "rev-vdW-DF2 force constants of an adsorbate by finite differences in our DFT code, 3 runs (80 atoms): 428 to 457 s each on 16 vCPUs (AMD EPYC)."]}